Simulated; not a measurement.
{"formula": "Sc6CuZn3", "space_group": "P2_1/m", "property": "relaxed structure and formation energy", "method": {"name": "r²SCAN", "program": "dft", "known_error": "On alloys and other crystals with few anions or none in our tests, it missed measured formation enthalpies by 0.05 eV per atom and volumes by 1.5% on average. Its competing phases and elements may have used any of our builds. Put on one zero, their energies agreed within 0.13 meV per atom in nine of ten, but about one magnetic run in fifty ended in another state."}, "notes": ["A learned potential took the relaxation's first steps, and DFT finished it. No distortion of lower symmetry was looked for, except any that an order of spins or orbitals brings, so the crystal may be unstable against one.", "The hull is built from a list of measured and predicted phases of these elements, in the same method. Most of those were relaxed by a learned potential and then loosely by DFT, which in a few left the potential's cell as it was.", "In our tests the cohesive energies of 22 transition metals missed by 0.4 eV per atom on average, and a compound carries its elements' errors in proportion.", "The states at the Fermi level are averaged over about 0.1 eV.", "A label such as Sc1 counts that element's sites, in the structure's order.", "The formation energy is relative to hcp Sc (ferromagnetic in r²SCAN, unlike the real metal; the moments lower that metal by about 40 meV per Sc atom), fcc Cu and hcp Zn.", "Our list of phases has no other structure of this formula, so none was compared."], "values": {"formation_energy_eV_per_atom": -0.258, "energy_above_hull_meV_per_atom": 55, "cohesive_energy_eV_per_atom": 3.51, "band_gap_eV": 0.0, "states_at_fermi_level_per_eV_per_atom": 0.77, "unenhanced_sommerfeld_coefficient_mJ_per_K2_per_mol_of_atoms": 1.82, "density_g_per_cm3": 4.54, "volume_Å3_per_atom": 19.37, "magnetic_order": "none", "dimensions_of_bonding": 3, "is_polar": false, "nearest_neighbours_Å": {"Sc–Cu": 2.58, "Sc–Zn": 2.74}, "neighbours": {"Sc1": "7 Zn at 2.75 to 3.19 Å and 5 Sc at 3.12 to 3.32 Å [anticuboctahedron]", "Sc2": "4 Zn (1 at 2.79, 1 at 3.01 and 2 at 3.02 Å), 3 Cu (2 at 2.85 and 1 at 3.23 Å) and 7 Sc at 3.11 to 3.34 Å", "Sc3": "4 Zn (1 at 2.96, 2 at 2.99 and 1 at 3.39 Å) and 8 Sc at 3.02 to 3.36 Å", "Sc4": "1 Cu at 2.58 Å, 4 Zn (1 at 2.74, 2 at 2.86 and 1 at 3.48 Å) and 6 Sc at 3.02 to 3.23 Å", "Sc5": "3 Cu (1 at 2.77 and 2 at 2.83 Å), 3 Zn (1 at 2.89 and 2 at 3.10 Å) and 7 Sc at 3.11 to 3.36 Å", "Sc6": "1 Cu at 2.61 Å, 5 Zn at 2.78 to 2.96 Å and 5 Sc (2 at 3.13, 2 at 3.18 and 1 at 3.31 Å)", "Cu": "8 Sc (7 at 2.58 to 2.85 and 1 at 3.23 Å)", "Zn1": "8 Sc at 2.74 to 3.19 Å and 3 Zn (2 at 3.02 and 1 at 3.10 Å)", "Zn2": "10 Sc (9 at 2.86 to 3.09 and 1 at 3.48 Å) and 1 Zn at 3.10 Å", "Zn3": "9 Sc (8 at 2.79 to 3.02 and 1 at 3.39 Å) and 2 Zn at 3.02 Å"}, "shortest_distances_of_other_pairs_Å": {"Cu–Zn": 3.5, "Cu–Cu": 3.75}, "lowest_mixture_of_other_formulas": [{"formula": "ScZn", "space_group": "Pm-3m", "share_of_atoms": 0.4, "formation_energy_eV_per_atom": -0.407, "structure_is_from": "the Materials Project"}, {"formula": "Sc2Cu", "space_group": "Pnma", "share_of_atoms": 0.3, "formation_energy_eV_per_atom": -0.205, "structure_is_by_analogy": true}, {"formula": "Sc2Zn", "space_group": "Pnma", "share_of_atoms": 0.3, "formation_energy_eV_per_atom": -0.295, "structure_is_from": "OQMD"}], "energy_above_that_mixture_meV_per_atom": 55}, "structure": {"cell": {"a": 8.334, "b": 4.7, "c": 10.506, "beta": 109.69}, "sites": [["Sc", "2e", 0.0205, 0.25, 0.4051], ["Sc", "2e", 0.2516, 0.25, 0.006], ["Sc", "2e", 0.3764, 0.25, 0.3434], ["Sc", "2e", 0.3777, 0.25, 0.6315], ["Sc", "2e", 0.6413, 0.25, 0.1631], ["Sc", "2e", 0.8401, 0.25, 0.8262], ["Cu", "2e", 0.5592, 0.25, 0.8843], ["Zn", "2e", 0.1077, 0.25, 0.7246], ["Zn", "2e", 0.7335, 0.25, 0.5295], ["Zn", "2e", 0.9694, 0.25, 0.1251]], "relaxed_in": "r²SCAN", "before_relaxation": {"source": "a calculated one from the Alexandria database", "space_group": "P2_1/m", "cell": {"a": 8.347, "b": 4.75, "c": 10.561, "beta": 109.78}, "sites": [["Sc", "2e", 0.0245, 0.25, 0.4065], ["Sc", "2e", 0.2515, 0.25, 0.0059], ["Sc", "2e", 0.3749, 0.25, 0.344], ["Sc", "2e", 0.3826, 0.25, 0.6329], ["Sc", "2e", 0.6446, 0.25, 0.1694], ["Sc", "2e", 0.8379, 0.25, 0.8261], ["Cu", "2e", 0.5568, 0.25, 0.891], ["Zn", "2e", 0.1065, 0.25, 0.7225], ["Zn", "2e", 0.7326, 0.25, 0.5283], ["Zn", "2e", 0.9701, 0.25, 0.1239]]}}, "notes_on_the_results": {"notes": ["No lower state came from starting with parallel or opposed spins."]}, "run_times": {"relaxation_and_ground_state": ["The learned potential PET-MAD, first guess at the structure, which DFT may not use (20 atoms): 20 s on 4 vCPUs (Intel Xeon).", "r²SCAN single point (20 atoms, 32 k-points, spin-polarised): 2.3 min on 4 vCPUs (Intel Xeon).", "r²SCAN single point, 11 runs: from 17 s (20 atoms, 120 k-points, light settings) to 1.9 min (40 atoms, 60 k-points, spin-polarised, light settings) on 16 vCPUs (Intel Xeon), summing to 10 min.", "r²SCAN relaxation (20 atoms, 96 k-points, 6 steps): 41 s on 16 vCPUs (Intel Xeon).", "r²SCAN single point with band energies (20 atoms, 120 k-points, bands at 191 k-points): 44 s on 16 vCPUs (Intel Xeon).", "Together these used 3.2 vCPU-hours."]}}